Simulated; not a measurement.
{"formula": "SrMn2As2", "space_group": "P-3m1", "property": "sound speeds, the Debye temperature, and rough estimates of the thermal conductivity", "method": {"name": "Christoffel's equation for sound, starting from the crystal as relaxed in r²SCAN", "program": "VASP 6.6.1", "run_in": "r²SCAN", "by_quantity": ["Debye temperature, longitudinal speed of sound, transverse speed of sound: r²SCAN, from the elastic constants"], "in_general": "The elastic constants, from strained cells in the ground state's own method, give the speeds and the Debye temperature. Cahill's model gives the conductivity of a glass, and Slack's formula a rough one for the crystal, with no scattering calculated and the anharmonicity guessed from Poisson's ratio. In our test on 51 measured crystals, with r²SCAN's elastic constants, Slack's was typically off by a factor of 2.6, either way. The ground state's own program gives the stresses. Our own scripts fit the elastic constants to them, and apply the published formulas."}, "structure": {"cell": {"a": 4.293, "c": 7.278}, "sites": [["Sr", "1a", 0, 0, 0], ["Mn", "2d", "1/3", "2/3", 0.383], ["As", "2d", "1/3", "2/3", 0.7291]], "relaxed_in": "r²SCAN", "starting_structure": "a calculated one from the Materials Project"}, "values": {"longitudinal_sound_speed_of_a_polycrystal_in_km/s": 4.65, "shear_sound_speed_of_a_polycrystal_in_km/s": 2.78, "Debye_mean_of_the_sound_speeds_in_km/s": 3.07, "highest_sound_speed_in_any_direction_in_km/s": 4.9, "lowest_sound_speed_in_any_direction_in_km/s": 2.45, "acoustic_impedance_of_a_polycrystal_in_MRayl": 23.1, "Debye_temperature_from_the_elastic_constants_in_K": 320, "least_lattice_thermal_conductivity_at_300_K_by_Cahill's_model_in_W/(m_K)": 0.65, "lattice_thermal_conductivity_at_300_K_by_Slack's_formula_in_W/(m_K)": 12.9}, "notes_on_the_results": {"notes": ["Sound, from the elastic constants by VASP's r²SCAN: in a polycrystal 4.65 km/s lengthwise and 2.78 in shear, from a bulk modulus of 56.0 GPa, a shear modulus of 38.5 GPa and a density of 4.97 g/cm³. Its acoustic impedance is 23.1 MRayl.", "The three waves' speeds in km/s are 4.64, 3.09 and 2.45 along a; 4.72, 2.89 and 2.89 along c. Over all directions they range from 2.45 to 4.90.", "Debye temperature: 320 K, from a mean speed of 3.07 km/s, which is over the single crystal's directions and weights the slowest waves most.", "Cahill's model gives 0.65 W/(m K) at 300 K for the conductivity that its lattice would have as a glass, which is roughly the least that it could have.", "Slack's formula gives 13 W/(m K) at 300 K, for 5 atoms in the primitive cell and a Grüneisen parameter of 1.37, which is only guessed from Poisson's ratio, 0.22. No scattering of phonons was calculated."]}, "run_times": {"this_calculation": ["The learned potential PET-OMat, finite-difference Hessian to precondition DFT's relaxation, 5 runs (5 atoms): 8 s each on 4 vCPUs (Intel Xeon), summing to 40 s.", "VASP, r²SCAN relaxation in a fixed cell for the elastic constants, 5 runs (5 atoms, 2,560 k-points, spin-polarised): from 56 min (2 steps) to 3.0 h (5 steps) on 32 vCPUs, summing to 9.6 h.", "Together these used 307 vCPU-hours."]}}